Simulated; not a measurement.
{"formula": "Cu2CdGeSe4", "space_group": "Pmn2_1", "property": "quasiparticle band gap", "method": {"name": "G₀W₀ from HSE06 with the DFT code's correction for the incomplete basis, without phonons or spin–orbit coupling, but for the values that name the coupling", "program": "The DFT code, with the basis correction from", "known_error": "In our tests on 40 compounds of Cu, G₀W₀ from HSE06 with the basis correction and the self-energy's diagonal alone missed 27 measured band gaps by 0.2 eV on average (by 5% in the median) and by 0.9 at worst, and was too wide in 20 and too narrow in 7. It lay from 0.15 eV above to 0.96 eV above the 13 measured optical gaps, which excitons can lower, and differed from them by 14% in the median. Spin–orbit coupling was included in 1 of those tests."}, "notes": ["For the gap with spin–orbit coupling, each band edge is moved as the coupling moves it in r²SCAN."], "structure": {"cell": {"a": 8.102, "b": 6.891, "c": 6.62}, "sites": [["Cu", "4b", 0.2486, 0.1723, 0], ["Cd", "2a", 0, 0.3446, 0.4961], ["Ge", "2a", 0, 0.6745, 0.995], ["Se", "2a", 0, 0.3389, 0.8984], ["Se", "2a", 0, 0.7048, 0.3575], ["Se", "4b", 0.2336, 0.8463, 0.8627]], "relaxed_in": "r²SCAN", "starting_structure": "a calculated one from the Open Quantum Materials Database"}, "values": {"band_gap_eV": 1.24, "gap_type": "direct", "valence_top_at": "Γ", "conduction_bottom_at": "Γ", "least_direct_gap_eV": 1.24, "numerical_error_eV": 0.25, "quasiparticle_weight_at_valence_top": 0.75, "quasiparticle_weight_at_conduction_bottom": 0.79, "gap_between_the_same_states_in_HSE06_eV": 0.94, "gap_between_the_same_states_with_bare_exchange_eV": 7.6, "band_gap_with_spin_orbit_eV": 1.21, "least_direct_gap_with_spin_orbit_eV": 1.21}, "measured": ["Measured: band gap 1.2 eV (orthorhombic).", "Measured: band gap 1.2 eV (wurtz-stannite, 300 K, direct).", "Measured: band gap 1.27 eV (powder, external quantum efficiency edge)."], "ground_state": {"method": "r²SCAN", "program": "dft", "energy_above_hull_meV_per_atom": 6, "band_gap_eV": 0.21, "magnetic_order": "none"}, "notes_on_the_results": {"notes": ["On 32 k-points, with the screening and the empty bands cut off at 100 eV, G₀W₀'s gap is an unconverged 0.89 eV between the final edge states. Extrapolating the mesh, from 16 and 32 points, changes that by +0.05 eV. The DFT code's own correction for the incomplete basis, taken from two further runs on that finer mesh, one without it and one with it and with the program's own choice of bands and screening cutoff, changes it by +0.30 eV. The numerical error is about ±0.25 eV, mostly from the basis. The basis's share of that error isn't measured for this crystal, but is taken as 40% of the correction, and at least 0.25 eV.", "The compact d levels of Cu converge very slowly with the basis in GW, so where they form a band edge, the gap rests on the DFT code's correction for that basis, and may be off by a few tenths of an eV.", "With the coupling, r²SCAN's least direct gap is 0.18 eV. Its bands are taken not to be inverted, since the states on the gap's two sides don't exchange their weights on the elements.", "As is usual, this G₀W₀ takes only the self-energy's diagonal, and linearises the quasiparticle equation. The weights Z are from the runs without the basis correction.", "The DFT code gives the quasiparticle levels and their correction for the basis, and our own scripts extrapolate them in k-points and interpolate them onto a denser mesh of k-points."]}, "run_times": {"this_property": ["G₀W₀@HSE06 quasiparticle energies with their ground state (16 atoms, 16 k-points, 975 bands, 100 eV screening cutoff): 4.8 min on 16 vCPUs (Intel Xeon).", "G₀W₀@HSE06 quasiparticle energies with their ground state (16 atoms, 32 k-points, 975 bands, 100 eV screening cutoff): 2.4 min on 60 vCPUs (Intel Xeon).", "r²SCAN single point with band energies, 2 runs (16 atoms): 35 s (48 k-points, bands at 9 k-points) and 72 s (72 k-points, bands at 7 k-points) on 4 vCPUs (Intel Xeon).", "G₀W₀@HSE06 quasiparticle energies without the basis correction, with their ground state (16 atoms, 32 k-points, 975 bands, 100 eV screening cutoff): 40 min on 4 vCPUs (Intel Xeon).", "G₀W₀@HSE06 quasiparticle energies with the basis correction, with their ground state (16 atoms, 32 k-points, 632 bands, 100 eV screening cutoff): 31 min on 4 vCPUs (Intel Xeon).", "r²SCAN+SOC single point with band energies, 2 runs (16 atoms, 48 k-points): 64 s (bands at 9 k-points) and 1.9 min (with a search for the band edges over many further k-points) on 16 vCPUs (Intel Xeon).", "Together these used 9.3 vCPU-hours."]}}